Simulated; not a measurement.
{"formula": "K2AgMoBr6", "space_group": "R-3m", "property": "orbital make-up of the electronic states", "method": {"name": "r²SCAN+U+rVV10 (U = 2.7 eV on Mo), with Löwdin's projections of the states", "program": "our DFT code", "known_error": "In our tests on eleven compounds of Cr to Ni, VASP's U, which acts on other orbitals than our DFT code's, gave the d states 1 to 9 points more of the valence edge, in one made the lowest empty state another band's, and moved the d states' centre up by up to 0.4 eV and the anion's p down by up to 0.6 in the five where those were compared, while another choice of orbitals often changes a share by 10 to 60% of itself."}, "notes": ["Our DFT code projects the states on free atoms' orbitals, made orthogonal by Löwdin's method, and our own script averages over energy, so counts and shares are approximate.", "A shell's centre is the mean energy of the middle 80% of its filled states, over all its element's atoms, and its marks are the means around their 10% and 90% points. Its count includes its share of the bonds, so a formally empty shell has one too.", "Energies are from the valence-band top, and states are counted down to −12 eV, or −17 for K 3p, Mo 4d and Br 4p. A shell may have gaps between its marks, so its centre is a mean and needn't be a level. Weight in a distant band can pull a mark far out, and the centre too.", "The U lowers the filled states of the shell that it acts on and raises the empty ones, so these figures depend on its size.", "The shares of the highest filled and the lowest empty state are means over any states that are degenerate with them. Those within 0.3 eV can differ, since a flatter band nearby can outweigh that state.", "The rest of the states lies in shells that aren't named, such as most elements' outer s, or in no orbital, as between the atoms. Most metals' empty p shells aren't projected on, so their neighbours' counts and shares take in part of that weight.", "These states are calculated without spin–orbit coupling, which would split Br 4p.", "The remaining notes are on the crystal's structure and ground state.", "r²SCAN+U+rVV10 can choose the wrong magnetic order, or give one to a crystal that really has none."], "caution": "The crystal's structure or ground state is in some doubt; see the notes after the results.", "values": {"filled_shells": {"K 3p": {"electrons_per_atom": 6.0, "centre_eV": -13.09, "lower_mark_eV": -13.1, "upper_mark_eV": -13.0}, "Ag 4d": {"electrons_per_atom": 9.9, "centre_eV": -2.27, "lower_mark_eV": -3.7, "upper_mark_eV": -0.5}, "Mo 4d": {"electrons_per_atom": 4.7, "centre_eV": -2.72, "lower_mark_eV": null, "upper_mark_eV": -0.5}, "Br 4p": {"electrons_per_atom": 5.5, "centre_eV": -2.11, "lower_mark_eV": -3.9, "upper_mark_eV": -0.6}}, "shares_within_0.3_eV_of_the_valence_band_top_percent": {"Br 4p": 63, "Ag 4d": 30, "Mo 4d": 5, "the rest": 2}, "shares_within_0.3_eV_of_the_conduction_band_bottom_percent": {"Mo 4d": 52, "Br 4p": 22, "Ag 4d": 1, "the rest": 25}, "shares_of_the_highest_filled_state_percent": {"Br 4p": 65, "Ag 4d": 29, "Mo 4d": 5, "the rest": 1}, "shares_of_the_lowest_empty_state_percent": {"Mo 4d": 53, "Br 4p": 19, "the rest": 28}}, "structure": {"cell": {"a": 7.456, "c": 38.832}, "sites": [["K", "6c", 0, 0, 0.1274], ["K", "6c", 0, 0, 0.3022], ["Ag", "6c", 0, 0, 0.4168], ["Mo", "3a", 0, 0, 0], ["Mo", "3b", 0, 0, 0.5], ["Br", "18h", 0.1637, 0.8363, 0.0394], ["Br", "18h", 0.1691, 0.8309, 0.462]], "relaxed_in": "r²SCAN+U+rVV10 (U = 2.7 eV on Mo)", "starting_structure": "a calculated one from the Alexandria database"}, "ground_state": {"method": "r²SCAN+U+rVV10", "program": "our DFT code", "energy_above_hull_meV_per_atom": 30, "magnetic_order": "antiferromagnetic"}, "notes_on_the_results": {"notes": ["Part of Mo 4d lies far down, among the s bands, which pull its lower mark down to −5.4 eV, so that isn't given as a value.", "The highest energy at which K 3p holds most of the states is −13.02 eV, and the next band begins 8.10 eV above that.", "The remaining notes are on the crystal's structure and ground state.", "The gap in r²SCAN+U+rVV10 may be too narrow, but a U on Mo or W can also open a gap in a crystal that is really a metal."]}, "run_times": {"this_property": ["Our DFT code, r²SCAN+U+rVV10 single point with density of states (40 atoms, 36 k-points, 200-point k-mesh for the density of states, spin-polarised): 11 min on 16 vCPUs (Intel Xeon)."]}}